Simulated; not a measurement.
{"formula": "RbCe(CO3)2", "space_group": "C2/c", "property": "magnetic ordering temperature, exchange couplings and magnons", "method": {"name": "r²SCAN+U (U = 1 eV on Ce) fit to collinear orders' energies, with a classical Monte Carlo", "program": "The DFT code and UppASD 6.0.2", "known_error": "Our tests had too few crystals with such spins to give its error."}, "notes": ["These values belong to the calculated collinear order, which may well not be the real one, and another order would have others.", "The couplings are from the energies of collinear orders, with the relaxed crystal held. 14 runs were made, in cells of up to 40 atoms. The k-meshes have 18 to 36 points.", "The remaining notes are on the crystal's structure and ground state.", "In our tests on UO₂, CeO₂ and CeF₃, the gap in r²SCAN+U was about 1 to 3 eV too narrow (against the measured gaps in Chen and Kaltsoyannis, J. Phys. Chem. C 126, 11426, 2022; Lukens et al., Chemical Science, 2023; and Itoh et al., Journal of Luminescence, 2009).", "r²SCAN+U can choose the wrong magnetic order, or give one to a crystal that really has none."], "caution": "Some of these results are doubtful; see the notes after them.", "structure": {"cell": {"a": 8.904, "b": 9.865, "c": 7.226, "beta": 111.42}, "sites": [["Rb", "4e", 0, 0.1224, 0.25], ["Ce", "4e", 0, 0.6045, 0.25], ["C", "8f", 0.2304, 0.3821, 0.2591], ["O", "8f", 0.0909, 0.3846, 0.1129], ["O", "8f", 0.1744, 0.2179, 0.7186], ["O", "8f", 0.2355, 0.0178, 0.6198]], "relaxed_in": "r²SCAN+U (U = 1 eV on Ce)", "starting_structure": "a calculated one from the Alexandria database"}, "values": {"curie_temperature_K": null}, "ground_state": {"method": "r²SCAN+U", "program": "dft", "energy_above_hull_meV_per_atom": 0, "magnetic_order": "ferromagnetic", "kind_of_order_is_decided_in_this_method": false}, "notes_on_the_results": {"notes": ["Because of the f moments of Ce, none of the figures below is given as a value.", "They are fitted to E = −Σ J e·e over pairs of unit vectors, so a positive J favours parallel spins. There are 5 couplings, out to 7.3 Å, which take in those of longer bonds. The fit misses the energies by 0.00 meV per spin, where those energies span 0.04 meV per spin. The spins are Ce 1.0 μB, by the orders' net moments. Spin–orbit coupling is left out, and the functional describes the f moments of Ce badly, so what follows may be far from the truth.", "No coupling reaches 0.01 meV, so its spins are as good as free, and there are no values.", "The remaining notes are on the crystal's structure and ground state.", "The magnetic order is undecided, since the lowest states are too close to rank with confidence."]}, "run_times": {"this_property": ["r²SCAN+U single point, 2 runs (20 atoms, 36 k-points, spin-polarised): 20 s to 1.7 min each on 4 vCPUs.", "r²SCAN+U single point, 12 runs (40 atoms, spin-polarised): from 22 s to 62 s (both of those: 20 k-points) on 16 vCPUs, summing to 7.5 min.", "Together these used 2.1 vCPU-hours."]}}